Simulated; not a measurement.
{"formula": "K3Tl3PbO8", "space_group": "R-3m", "property": "effective masses", "method": {"name": "r²SCAN without spin–orbit coupling or phonons, as the bare bands' conductivity masses, averaged over each edge's carriers at 300 K", "program": "The DFT code and BoltzTraP2 26.3.1", "known_error": "In our tests against HSE06 with spin–orbit coupling, r²SCAN's mean masses were 8% off for the electrons of 12 semiconductors and 13% off for the holes of nine, which were mostly too light."}, "notes": ["A carrier's mass is the harmonic mean over directions.", "The distance to the next band is the least at one k-point, among the states within 0.1 eV of the edge.", "Spin–orbit coupling on its heavy atoms can change the masses markedly.", "Coordinates of k are in the reciprocal axes of the conventional cell.", "The remaining notes are on the crystal's structure and ground state.", "The gap in r²SCAN is typically 20 to 30% too narrow, by our tests."], "structure": {"cell": {"a": 6.807, "c": 18.736}, "sites": [["K", "9d", 0.5, 0, 0.5], ["Tl", "9e", 0.5, 0, 0], ["Pb", "3a", 0, 0, 0], ["O", "6c", 0, 0, 0.2703], ["O", "18h", 0.1591, 0.8409, 0.0621]], "relaxed_in": "r²SCAN", "starting_structure": "a calculated one from the Alexandria database"}, "values": {"electron_mass_mₑ": 0.37, "electron_masses_by_direction_mₑ": {"in the ab plane": 0.32, "along c": 0.5}, "electron_density_of_states_mass_mₑ": 0.36, "effective_density_of_conduction_states_at_300_K_per_cm3": 5.5e+18, "conduction_bottom_at": "Γ", "distance_to_the_next_conduction_band_eV": 2.41, "hole_mass_mₑ": 2.7, "hole_masses_by_direction_mₑ": {"in the ab plane": 2.1, "along c": 7.9}, "hole_density_of_states_mass_mₑ": 5.4, "effective_density_of_valence_states_at_300_K_per_cm3": 3.1e+20, "valence_top_at": "zone-boundary point k = (0, 0, 1.5)", "distance_to_the_next_valence_band_eV": 0.0}, "ground_state": {"method": "r²SCAN", "program": "dft", "energy_above_hull_meV_per_atom": 0, "magnetic_order": "none"}, "run_times": {"this_property": ["r²SCAN single point with band energies, 2 runs (15 atoms, 50 k-points): 20 s (bands at 22 k-points) and 21 s (bands at 32 k-points) on 4 vCPUs (Intel Xeon).", "r²SCAN single point with band energies, 4 runs (15 atoms, 50 k-points): from 8 s (bands at 320 k-points) to 17 s (bands at 232 k-points) on 16 vCPUs, summing to 49 s.", "BoltzTraP2, band interpolation and Boltzmann transport (15 atoms, 9 bands, 433 irreducible k-points): 16 s on 4 vCPUs (Intel Xeon).", "Together these used 17 vCPU-minutes."]}}